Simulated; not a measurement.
{"fragment": "NH2", "formula": "H2N", "covered_by": "Si*, 18 in the cell, or 14.5 a nm²", "face": "tetragonal WSi₂(112)", "about": "Part of a network of reactions for the thermal atomic layer deposition of WSi2 on itself. The slab was cut from the crystal at rev-vdW-DF2's lattice (a = 3.226, c = 7.858 Å), and is 8.4 Å thick, with its lowest 57% of atoms held and Si outermost. In rev-vdW-DF2 it had the lowest surface energy of 19 endings of 9 low-index faces that aren't polar, each in its smallest cell, at chemical potentials midway between those of the film's equilibria with its two neighbouring solids. In rev-vdW-DF2's tests of this slab with Cl, CO and an adatom, a finer k-mesh than the energies' moved an energy of adsorption by up to 0.005 eV (0.3%), a wider cell (where the site was the same) by 0.04 eV (2.4%), and more held layers by 0.09 eV (5.5%), where the percentages are of those energies' mean size. Its outer atoms shift off their symmetric places, in patterns that lie within 0.02 eV a cell of one another. The film is taken to be this form of the crystal, though it may grow in another, or be amorphous.", "method": "Plane-wave PAW DFT in our DFT code. rev-vdW-DF2 made the structures and vibrations, from starts that learned potentials proposed, and r²SCAN+rVV10, optB88-vdW and RPBE are single points on those structures. optB88-vdW is close kin to rev-vdW-DF2, so their agreement shows little. RPBE has no dispersion, so it binds large fragments too weakly, to the slab and to each other. A star marks what is adsorbed. Energies are electronic, with no zero-point energy unless they say so. PET-MAD ran with D3 dispersion. The slab is W24Si60, with its lowest 48 atoms held, in a cell of 1.24 nm² by 27.5 Å, with a dipole correction. Its k-mesh is 2×2 shifted for structures and 3×3 for energies, which are extrapolated from a Gaussian smearing of 0.2 eV. Each energy had a search for lower electronic states. rev-vdW-DF2's also tested for a magnet, and the other methods have spin only where it found one. In a bond or a structure the slab's atoms are marked (s) and the layer's (l), and z is from the slab's highest atom under the layer alone. Atoms count as bonded within 1.22 times the sum of their covalent radii plus 0.1 Å, and hollows of different stacking aren't told apart. Wavenumbers are with the slab held still, so by the reduced mass the stretch of a bond to one of its atoms is too low, by up to about half where that atom is much the lighter. The layer is held still too, so the stretch of a heavy atom's bond to one of its light atoms can be several times too low. The layer serves as the surface. Its atoms stay near their places in the lowest arrangement found in which all touch the slab, and none of the slab's moves by over about 1.8 Å. Each energy is taken against that layer alone. Whatever the equation names is added to the whole layer. Whether such a layer would form, or last at a process's temperature, isn't tested here.", "the_layer_alone_in_rev-vdW-DF2": {"copies_by_their_bonds": {"Si to 1 Si": 7, "Si to 2 Si and 1 W": 6, "Si to 2 Si": 2, "Si to 1 Si and 1 W": 1, "Si to 3 Si and 1 W": 1, "Si to 3 Si": 1}, "contacts_of_bonding_length_between_copies": {"Si–Si": 27}, "it_rebuilds_the_face": "It moves atoms of the slab by up to about 1.4 Å."}, "known_errors": ["Against 9 binding energies of H, O and small molecules on Ru, Rh and Ir, derived from measurements, the mean absolute error was 0.33 eV (29% of the mean size) in rev-vdW-DF2, 0.49 (43%) in r²SCAN+rVV10, 0.33 (29%) in optB88-vdW and 0.29 (25%) in RPBE. In rev-vdW-DF2, all of them were too strong. RPBE's error is mostly that of NH₃ and two alkanes, which it binds too weakly or not at all. In rev-vdW-DF2, 7 differences between them of over 0.2 eV (0.61 on average) were 25% off, and 100% had the right sign. So rev-vdW-DF2 missed our pass mark (0.2 eV and 25%, with differences under 50% off and 85% right in sign). Trends between faces are barely tested. No measured case had a halogen, a precursor or a large ligand, or was on Mo or a compound.", "That check is of clean faces. Among spectators only two values were checked, water's binding among O on Ru and CO's barrier to burning among O on Rh (with 0.44 of a layer, against the measured 0.5), and the mean absolute error was 0.18 eV (20% of the mean size) in rev-vdW-DF2, 0.33 (37%) in r²SCAN+rVV10, 0.18 (21%) in optB88-vdW and 0.27 (30%) in RPBE. These are too few for a pass.", "A lower arrangement may exist. A fragment that is no step's reactant has seldom had such a start.", "Of 161 random states and tops on covered faces, a search twice as long from another seed found one lower by over 0.1 eV for 29 (18%), by 1.12 eV at most, and only a higher one for 25. It found one for 1 of the 2 that had none.", "In 14 random cases with no spin in the narrower cells, VASP's r²SCAN+rVV10 gave the saddles' heights over their two ends within 0.008 eV of this program's on average (1.0% of their mean size), and 0.04 eV at worst."], "search": "The learned potential PET-MAD relaxed 32 starts, and then 16 changes to the lowest. Another learned potential relaxed the lowest again, with more starts. DFT relaxed 4 of the proposed structures.", "reaction": "NH3(g) → NH2* + 0.5 H2(g)", "its_energy_eV": {"covered": {"rev-vdW-DF2": -0.99, "r²SCAN+rVV10": -1.18, "optB88-vdW": -1.06, "RPBE": -0.59, "range": "0.59 eV, 62% of their mean size (0.19 eV without RPBE)", "signs": "agree"}, "clean": {"rev-vdW-DF2": -1.07, "r²SCAN+rVV10": -1.18, "optB88-vdW": -1.11, "RPBE": -0.77}}, "rise_from_the_clean_face_eV": {"rev-vdW-DF2": 0.08, "r²SCAN+rVV10": 0.0, "optB88-vdW": 0.05, "RPBE": 0.18, "range": "0.18 eV, of values near zero (0.08 eV without RPBE)", "signs": "too near zero to tell"}, "in_rev-vdW-DF2": {"bonded": "N to 1 Si", "bonded_on_the_clean_face": "N to 1 Si", "bonds_to_the_slab_Å": {"N1–Si(l)": [1.73]}, "own_bonds_Å": {"N1–H2": 1.02, "N1–H3": 1.02}, "bader_charge_e": -0.74, "bader_charges_e": {"N1": -1.5, "H2": 0.38, "H3": 0.38}, "work_function_eV": {"the_layer_alone": 4.77, "with_it": 4.43}, "structure_Å": "N1 0.00 0.00 3.50; H2 -0.99 0.03 3.74; H3 0.56 0.59 4.10; Si(l) 0.54 -0.57 1.96"}, "run_times": ["a search for a fragment's layers with the learned potential PET-MAD (113 atoms): 3,032 s on 16 vCPUs (AMD EPYC).", "anneals by molecular dynamics, and relaxations with a learned potential, and not DFT (102 atoms): 103 s on one shared H100.", "relaxations with a learned potential, and not DFT, 2 runs (102 to 105 atoms): 2 to 13 s each on one shared H100.", "rev-vdW-DF2 relaxation of a slab in our DFT code, 9 runs (102 to 105 atoms): 54 to 318 s each on 16 vCPUs (AMD EPYC, Intel Xeon).", "rev-vdW-DF2 single point on a slab in our DFT code, with a search for lower electronic states, 4 runs (102 to 105 atoms): 28 to 849 s each on 16 vCPUs (AMD EPYC, Intel Xeon).", "a search for a fragment's poses with the learned potential PET-MAD (105 atoms): 283 s on 16 vCPUs (AMD EPYC).", "r²SCAN+rVV10 single point on a slab in our DFT code, with a search for lower electronic states, 2 runs (102 to 105 atoms): 154 to 280 s each on 16 vCPUs (AMD EPYC, Intel Xeon).", "optB88-vdW single point on a slab in our DFT code, with a search for lower electronic states, 2 runs (102 to 105 atoms): 45 to 46 s each on 16 vCPUs (AMD EPYC).", "RPBE single point on a slab in our DFT code, with a search for lower electronic states, 2 runs (102 to 105 atoms): 28 to 51 s each on 16 vCPUs (AMD EPYC).", "rev-vdW-DF2 force constants of an adsorbate by finite differences in our DFT code (105 atoms): 304 s on 16 vCPUs (AMD EPYC)."]}